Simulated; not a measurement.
{"step": "CH3N(CH2)CH3* → CH3N(CH)CH3* + H*", "face": "D0₂₃-ZrAl₃(110)", "about": "Part of a network of reactions for the thermal atomic layer deposition of ZrAl3 on itself. The slab was cut from the crystal at rev-vdW-DF2's lattice (a = 4.007, c = 17.296 Å), and is 8.6 Å thick, with its lowest 57% of atoms held and Al outermost. In rev-vdW-DF2 it had the lowest surface energy of 26 endings of 5 low-index faces that aren't polar, each in its smallest cell, at chemical potentials midway between those of the film's equilibria with its two neighbouring solids. In rev-vdW-DF2's tests of this slab with Cl, CO and an adatom, a finer k-mesh than the energies' moved an energy of adsorption by up to 0.03 eV (1.9%), a wider cell (where the site was the same) by 0.01 eV (0.7%), and more held layers by 0.05 eV (3.6%), where the percentages are of those energies' mean size. The film is taken to be this form of the crystal, though it may grow in another, or be amorphous.", "method": "Plane-wave PAW DFT in our DFT code. rev-vdW-DF2 made the structures and vibrations, from starts that learned potentials proposed, and r²SCAN+rVV10, optB88-vdW and RPBE are single points on those structures. optB88-vdW is close kin to rev-vdW-DF2, so their agreement shows little, and RPBE has no dispersion, so it binds large fragments too weakly. A star marks what is adsorbed. Each fragment is alone in its cell on a clean face, where a film that grows is crowded and rough. Energies are electronic, with no zero-point energy unless they say so. The slab is Al66Zr18, with its lowest 48 atoms held, in a cell of 1.47 nm² by 27.5 Å, with a dipole correction. Its k-mesh is 2×2 shifted for structures and 3×3 shifted for energies, which are extrapolated from a Gaussian smearing of 0.2 eV. Each energy had a search for lower electronic states. rev-vdW-DF2's also tested for a magnet, and the other methods have spin only where it found one. Wavenumbers are with the slab held still, so by the reduced mass the stretch of a bond to one of its atoms is too low, by up to about half where that atom is much the lighter. Reactants and products are each at their lowest found, and apart, from runs that aren't among those timed here. Atoms count as bonded within 1.22 times the sum of their covalent radii plus 0.1 Å, and hollows of different stacking aren't told apart.", "search": "The learned potential PET-MAD began 18 scans and 40 guesses with the bonds half made, and refined the lowest, which it also tried at 24 other places. Another learned potential climbed from 32 copies of the lowest tops. DFT tried 2 of the lowest paths, and a lower one may exist. Moves between sites and conformers are taken to be faster than the step. One calculator jumped between all these structures, which is the likely cause of any warning on its trajectory's energy.", "known_errors": ["Against 15 barriers of small molecules on Ru, Rh, Ir and NiAl, derived from measurements (three are those of functionals that match molecular beams, one of them RPBE), the mean absolute error was 0.41 eV (46% of the mean size) in rev-vdW-DF2, 0.50 (55%) in r²SCAN+rVV10, 0.35 (39%) in optB88-vdW and 0.16 (18%) in RPBE. On average rev-vdW-DF2 put the 7 from the gas 0.56 eV (77%) too low, the 5 splittings on the surface 0.29 eV (31%) too low and the 3 recombinations 0.28 eV (22%) too high. In rev-vdW-DF2, 29 differences between them of over 0.2 eV (0.87 on average) were 58% off, and 86% had the right sign. So rev-vdW-DF2 missed our pass mark (0.2 eV and 25%, with differences under 50% off and 85% right in sign). RPBE met it. Trends between faces are barely tested. No measured case had a halogen, a precursor or a large ligand, or was on Mo or a silicide.", "A random 162 steps were searched again on PET-MAD alone, about three times as hard and from another seed. In rev-vdW-DF2 its top was over 0.1 eV lower (about 14% of a typical barrier) in 24, and that much higher in 11. Only 10 of the lower ones were converged saddles that lead to the products, and those were at most 0.5 eV lower.", "As a test of the program alone, VASP made r²SCAN+rVV10 single points on the same structures for 1099 steps of smaller fragments without spin. Its barriers differed from our DFT code's by a mean 0.004 eV (0.6% of their mean size), and by at most 0.03."], "outcome": "The top is a saddle that was converged on DFT's forces, with a negative curvature along its mode. DFT relaxations from its two sides gave the structures before and after it. Those could stop at 0.05 eV/Å, so either may be a shelf and no true minimum.", "top_above_the_reactants_eV": {"rev-vdW-DF2": 1.35, "r²SCAN+rVV10": 1.47, "optB88-vdW": 1.42, "RPBE": 1.6, "range": "0.25 eV, 17% of their mean size (0.12 eV without RPBE)"}, "reaction_energy_eV": {"rev-vdW-DF2": 0.83, "r²SCAN+rVV10": 0.88, "optB88-vdW": 0.84, "RPBE": 0.97, "range": "0.14 eV, 16% of their mean size (0.05 eV without RPBE)", "signs": "agree"}, "rates": {"about": "By transition-state theory, at kT/h over the highest in free energy of the top and the two sides, with no tunnelling, diffusion or count of equivalent paths. Where two fragments meet, a constant is per site, and is to be multiplied by both coverages. The adsorbate's atoms vibrate harmonically on a rigid slab, with imaginary modes and those under 50 cm⁻¹ raised to that, which understates the entropy of what is loosely bound.", "°C": [200, 300, 400], "forward": {"rev-vdW-DF2_zero_point_change_to_the_top_eV": -0.2, "rev-vdW-DF2_prefactor_over_the_top_at_300_°C_per_s": "5.0e+12", "log10_rate_constant_per_s": {"rev-vdW-DF2": [0.4, 2.6, 4.1], "r²SCAN+rVV10": [-0.9, 1.5, 3.2], "optB88-vdW": [-0.4, 2.0, 3.6], "RPBE": [-2.3, 0.4, 2.3], "range": [2.7, 2.2, 1.8], "range_without_RPBE": [1.3, 1.1, 0.9]}}, "backward": {"rev-vdW-DF2_zero_point_change_to_the_top_eV": -0.01, "rev-vdW-DF2_prefactor_over_the_top_at_300_°C_per_s": "5.6e+12", "log10_rate_constant_per_s": {"rev-vdW-DF2": [7.3, 8.3, 9.0], "r²SCAN+rVV10": [6.5, 7.7, 8.4], "optB88-vdW": [6.8, 7.8, 8.6], "RPBE": [6.2, 7.4, 8.2], "range": [1.1, 0.9, 0.8], "range_without_RPBE": [0.8, 0.6, 0.6]}}}, "in_rev-vdW-DF2": {"apart": {"CH3N(CH2)CH3*": "C to 1 Al; N to 1 Al", "CH3N(CH)CH3*": "C to 2 Al and 1 Zr; N to 1 Al", "H*": "H to 2 Al"}, "along_the_path": {"before": {"eV_against_the_top_on_the_structures_mesh": -0.95, "parting_C1–H3_Å": 1.1, "bonded": "C to 1 Al; N to 1 Al"}, "top": {"eV_against_the_top_on_the_structures_mesh": 0.0, "parting_C1–H3_Å": 1.72, "bonded": "C to 2 Al and 1 Zr; H to 1 Zr; N to 1 Al"}, "after": {"eV_against_the_top_on_the_structures_mesh": -0.29, "parting_C1–H3_Å": 2.43, "bonded": "C to 2 Al and 1 Zr; H to 1 Al and 1 Zr; N to 1 Al"}}, "at_the_top": {"bonds_to_the_slab_Å": {"C1–Al(s)": [2.0, 2.54], "C1–Zr(s)": [2.64], "H3–Zr(s)": [1.98], "N4–Al(s)": [2.0]}, "own_bonds_Å": {"C1–N4": 1.5, "N4–C5": 1.49, "N4–C9": 1.48}, "bader_charge_e": -1.59, "bader_charges_e": {"C1": -0.68, "N4": -1.16, "C5": 0.28, "C9": 0.28}, "work_function_eV": {"clean": 4.21, "with_it": 3.74}, "d_band_centre_of_the_bonded_atoms_when_clean_eV": 1.24, "largest_move_of_a_slab_atom_Å": 0.25, "wavenumbers_cm-1": "1016i 101 132 170 217 239 252 276 353 454 484 552 590 803 875 931 980 1069 1117 1139 1194 1232 1376 1407 1417 1424 1438 1442 1445 2893 2914 2918 2994 2996 3018 3019", "structure_Å": "C1 0.00 0.00 0.94; H2 0.79 -0.03 1.72; H3 0.59 -1.55 0.51; N4 -1.32 -0.35 1.56; C5 -1.87 0.75 2.39; H6 -2.86 0.46 2.78; H7 -1.18 0.95 3.24; H8 -1.97 1.66 1.78; C9 -1.26 -1.58 2.39; H10 -0.92 -2.43 1.79; H11 -0.56 -1.42 3.23; H12 -2.26 -1.80 2.79; Zr(s) 0.61 -1.05 -1.40; Al(s) -2.16 -0.63 -0.23; Al(s) 0.13 1.63 -0.20"}}, "run_times": ["a search for a fragment's poses with the learned potential PET-MAD (96 atoms): 458 s on 16 vCPUs (Intel Xeon).", "a search for a step's saddles with the learned potential PET-MAD (96 atoms): 1,029 s on 16 vCPUs (AMD EPYC).", "rev-vdW-DF2 search for a saddle and its ends in our DFT code, with the learned potential PET-MAD choosing the steps (96 atoms): 1,066 s on 16 vCPUs (Intel Xeon).", "rev-vdW-DF2 relaxation of a slab in our DFT code (84 atoms): 34 s on 16 vCPUs (Intel Xeon).", "rev-vdW-DF2 single point on a slab in our DFT code, with a search for lower electronic states, 3 runs (84 to 96 atoms): 20 to 343 s each on 16 vCPUs (AMD EPYC).", "r²SCAN+rVV10 single point on a slab in our DFT code, with a search for lower electronic states, 2 runs (84 to 96 atoms): 112 to 286 s each on 16 vCPUs (AMD EPYC, Intel Xeon).", "optB88-vdW single point on a slab in our DFT code, with a search for lower electronic states, 2 runs (84 to 96 atoms): 71 to 73 s each on 16 vCPUs (AMD EPYC, Intel Xeon).", "RPBE single point on a slab in our DFT code, with a search for lower electronic states, 2 runs (84 to 96 atoms): 30 to 58 s each on 16 vCPUs (AMD EPYC).", "searches for saddles and their ends with a learned potential, and not DFT (96 atoms): 32 s on one shared H100.", "rev-vdW-DF2 force constants of an adsorbate by finite differences in our DFT code, 2 runs (96 atoms): 411 to 1,855 s each on 16 vCPUs (AMD EPYC, Intel Xeon)."]}